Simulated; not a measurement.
{"formula": "Pb2P2O7", "space_group": "P-1", "property": "Bader charges", "method": {"name": "r²SCAN, with Bader's analysis of the density", "program": "our DFT code", "known_error": "In our tests on over 100 crystals, our DFT code's and VASP's mean charges of an element differed by 0.01 e in the median, and by about 0.3 e at most, in perchlorates, where our DFT code's match a calculation with all the electrons."}, "notes": ["Sites are numbered by element in the order of the structure's list, and are given only where an element's atoms differ by 0.05 e or more.", "A Bader charge is not an oxidation state: in a salt it's usually smaller, and in an alloy it also counts how the atoms share the space.", "Our own script averages the atoms' charges, and gives any maximum of the density on a bond between two like atoms of a non-metal or metalloid to those atoms.", "The values leave out spin–orbit coupling.", "The remaining notes are on the crystal's structure and ground state.", "The gap in r²SCAN is typically 20 to 30% too narrow, by our tests.", "With spin–orbit coupling a gap in r²SCAN is usually too narrow, so it needn't be nearer the real one than the gap without."], "caution": "The crystal's structure or ground state is in some doubt; see the notes after the results.", "structure": {"cell": {"a": 6.973, "b": 6.999, "c": 12.829, "alpha": 83.16, "beta": 89.39, "gamma": 89.67}, "sites": [["Pb", "2i", 0.091, 0.31, 0.1453], ["Pb", "2i", 0.2467, 0.702, 0.3504], ["Pb", "2i", 0.3252, 0.2885, 0.8589], ["Pb", "2i", 0.3496, 0.8757, 0.6328], ["P", "2i", 0.1677, 0.8013, 0.0855], ["P", "2i", 0.1844, 0.1987, 0.4102], ["P", "2i", 0.2321, 0.3956, 0.5984], ["P", "2i", 0.4208, 0.7912, 0.8997], ["O", "2i", 0.008, 0.6819, 0.0434], ["O", "2i", 0.0102, 0.1336, 0.3558], ["O", "2i", 0.0879, 0.9663, 0.1379], ["O", "2i", 0.089, 0.4199, 0.6858], ["O", "2i", 0.1097, 0.2871, 0.5149], ["O", "2i", 0.2937, 0.8935, 0.9852], ["O", "2i", 0.2914, 0.6443, 0.8566], ["O", "2i", 0.2999, 0.3544, 0.3437], ["O", "2i", 0.3039, 0.6685, 0.154], ["O", "2i", 0.3013, 0.5835, 0.5387], ["O", "2i", 0.3173, 0.0297, 0.4489], ["O", "2i", 0.3947, 0.2599, 0.6383], ["O", "2i", 0.4039, 0.2989, 0.0433], ["O", "2i", 0.4703, 0.9571, 0.8175]], "relaxed_in": "r²SCAN", "starting_structure": "a measured one from the Crystallography Open Database"}, "values": {"mean_charges_e": {"Pb": 1.55, "P": 3.85, "O": -1.54}, "charges_of_unlike_sites_e": {"O1": -1.53, "O2": -1.54, "O3": -1.54, "O4": -1.54, "O5": -1.62, "O6": -1.62, "O7": -1.54, "O8": -1.53, "O9": -1.53, "O10": -1.52, "O11": -1.53, "O12": -1.54, "O13": -1.52, "O14": -1.54}, "mean_basin_volumes_Å3": {"Pb": 21.4, "P": 2.9, "O": 15.3}}, "ground_state": {"method": "r²SCAN", "program": "our DFT code", "energy_above_hull_meV_per_atom": 0, "magnetic_order": "none"}, "notes_on_the_results": {"notes": ["The remaining notes are on the crystal's structure and ground state.", "The ground state's band edges weren't searched for again with spin–orbit coupling, so its gap with that may be too wide."]}, "run_times": {"this_property": ["Our DFT code, r²SCAN single point with Bader charges (44 atoms, 72 k-points): 61 s on 16 vCPUs (AMD EPYC)."]}}